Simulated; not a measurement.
{"formula": "BaSr2RuO5", "space_group": "Immm", "property": "magnetic ground state among collinear orders", "method": {"name": "r²SCAN", "program": "dft", "known_error": "On oxides and halides that come out as metals without a U in our tests, it told rightly whether a magnet has a net moment or is an antiferromagnet in 25 of 44, and gave moments to 32 of 38 that have no magnetic order. Its competing phases and elements may have used one too. Put on one zero, their energies agreed within 0.13 meV per atom in nine of ten, but about one magnetic run in fifty ended in another state."}, "notes": ["The moments are spins alone, and a site's is that within a sphere whose radius is about 0.4 of its atom's shortest bond. That holds only a third to three quarters of a 4d or 5d ion's spin.", "A label such as O1 counts that element's sites, in the structure's order.", "Without a U, r²SCAN can turn an insulating oxide or halide with moments into a metal.", "r²SCAN can give a metal moments that are too large, or that the real one lacks, and can choose the wrong order."], "caution": "Some of these results are doubtful; see the notes after them.", "structure": {"cell": {"a": 3.916, "b": 5.961, "c": 11.73}, "sites": [["Ba", "2a", 0, 0, 0], ["Sr", "4j", 0.5, 0, 0.2885], ["Ru", "2c", 0.5, 0.5, 0], ["O", "2d", 0.5, 0, 0.5], ["O", "8l", 0, 0.2353, 0.3739]], "relaxed_in": "r²SCAN", "starting_structure": "a calculated one from the Alexandria database"}, "values": {"magnetic_order": "antiferromagnetic", "kind_of_order_is_decided_in_this_method": true, "net_moment_μB_per_formula_unit": 0.0, "site_moments_μB": {"Ru": [1.09, -1.09], "O1": [0.2, -0.2], "O2": [0.05, -0.05]}, "list_of_orders": [{"order": "the ground state's order (spins opposed in none of the Ru–Ru pairs at 3.91 Å, all at 5.97 Å and half at 6.86 Å)", "energy_meV_per_magnetic_atom": -6.7}, {"order": "spins opposed in none of the Ru–Ru pairs at 3.91 Å, half at 5.97 Å and 1/4 at 6.86 Å", "energy_meV_per_magnetic_atom": -3.2}, {"order": "spins opposed in none of the Ru–Ru pairs at 3.91 Å, half at 5.97 Å and 3/4 at 6.86 Å", "energy_meV_per_magnetic_atom": -2.5}, {"order": "parallel spins", "energy_meV_per_magnetic_atom": 0}, {"order": "spins opposed in all of the Ru–Ru pairs at 3.91 Å, none at 5.97 Å and half at 6.86 Å", "energy_meV_per_magnetic_atom": 112}]}, "ground_state": {"method": "r²SCAN", "program": "dft", "energy_above_hull_meV_per_atom": 0}, "notes_on_the_results": {"notes": ["By their coarse meshes of k-points, the list's energies can be several meV off.", "Spins are parallel out to 3.92 Å, and opposed in all of the Ru–Ru pairs at 5.96 Å and in half at 6.86 Å. The spins form alternating (011) layers, 5.3 Å apart. The pairs that O bridges at over 140° are Ru–O–Ru at 3.92 Å (180°), all parallel.", "This is the lowest state found from nine collinear starts. The list's distances and energies, per Ru, are from rougher runs with fewer k-points, on the structure relaxed from parallel spins. With the two compared states relaxed and with the full k-points, this state lies 6.1 meV per Ru below parallel spins. The list leaves out further states, from +1.7 up.", "The ground state leaves out spin–orbit coupling, which is strong on Ru, and can change or remove the moments, and with them the order and any gap."]}}